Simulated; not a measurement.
{"material": "amorphous SiO₂/largely crystalline HfO₂ with an oxide layer of 75% Dy and 25% Tl", "family": "dipole layers between amorphous silica and largely crystalline hafnia", "design": {"dopant": "Tl", "codopant": "Dy", "share": 75}, "added_cations_1e14_per_cm2": {"Dy": 5.44, "Tl": 1.81}, "method": "Learned potentials made this structure. NEP89 quenched the two films, and PET-MAD relaxed them, and then, with every mass set to 25 u, melted the middle of the stack at 5000 K, held it at 3200 K for 4.5 ps, cooled it to 1400 K in 9 ps and then to 100 K, and relaxed it. r²SCAN in our DFT code at 500 eV (PAW, Γ point, dipole correction) then relaxed it for up to 12 steps, towards 0.12 eV/Å. Atoms tagged 0 stayed where the potentials put them, and those tagged 2 moved as one body. The undoped stacks' and crystalline oxides' values were calculated beforehand in our DFT code, with the same PAW files. A threshold shift is the vacuum step of a blank, which is the same stack with a layer of HfO₂, less this stack's. The learned potential is poor for open 4f shells, so it melted Y in place of Dy, and only the DFT relaxation tells the two apart. There Dy is trivalent, with its 4f electrons held in the core, so their levels are left out of the gap.", "check_against_measurements": "This method missed its check: for six elements, differences between mean shifts were 0.32 V off, where 0.25 was allowed and predicting no change gives 0.44. That supports a large change's direction, and not its size. The other quantities are unchecked. Measured with Dy alone, in other stacks: about −0.25 V from a 1 nm cap, of which an unknown share reached the interface (Van Elshocht et al., Journal of Vacuum Science and Technology B 27, 209, 2009). No measured shift was compared for Tl.", "limits": "There is no silicon channel, gate metal or fixed charge, and the layer was put at the interface by hand. The potentials have no explicit long-range electrostatics. PET-MAD's energies favour large dipoles more than r²SCAN's do, so it probably exaggerates differences between layers. The slab's free faces can set its gap. The melt's height is fixed by an assumed volume for each oxide, which the added thickness mostly repeats.", "note": "This is one small glass. Its step scatters from glass to glass by 0.6 to 1.2 V, depending on the layer, so only the mean of many is a prediction. A state's shares are as our DFT code divides it among the atoms, and another division would give other shares.", "caution": "Some of these results are doubtful; see the notes after them.", "zero_of_the_shifts": "The blank only adds HfO₂ to HfO₂, which should shift nothing, yet its vacuum step lies 0.26 ± 0.05 V from that of the stack with no layer, for an unknown cause. So the zero of these shifts is unsure by about that much, and those from the blank were mostly more negative than the measured ones.", "threshold_shift_of_all_cells_V": {"mean": -0.504, "standard_error": 0.078, "cells": 124, "mean_from_the_stack_with_no_layer": -0.222}, "r2SCAN": {"vacuum_step_hafnia_less_silica_eV": -0.767, "slab_gap_eV": 4.159, "highest_filled_state_shares": {"Si": 0.0, "O": 0.95, "Hf": 0.05, "Tl": 0.01, "Dy": 0.0}, "lowest_empty_state_shares": {"Si": 0.01, "O": 0.45, "Hf": 0.47, "Tl": 0.04, "Dy": 0.04}, "threshold_shift_V": -1.074, "largest_force_left_eV_per_angstrom": 0.079, "dopants": {"Dy": {"effective_coordination_number": 5.05, "oxygen_bond_angstrom": 2.25, "share_of_its_oxygens_on_Si": 0.46, "share_of_its_oxygens_on_Hf": 0.67}, "Tl": {"effective_coordination_number": 7.18, "oxygen_bond_angstrom": 2.854, "share_of_its_oxygens_on_Si": 0.35, "share_of_its_oxygens_on_Hf": 0.76}}, "Si_O_Si_bridges": 41, "oxygens_on_one_Si": 14, "O_O_bonds": 0}, "structure_from_the_learned_potentials": {"cell_angstrom": [10.5, 10.5, 29.0], "elements": "Si O O O O Si Si O O O Si O Si O O Si Si O Si Si O O O O O O O Si O O Si O O O O O O O Si O Si Si O O Si O Si O O O O Si O O O O Si O O O Si O O Si O O Si O O Si Si Si O O O O Hf O O Hf Hf O O O O O Hf O O O O O Hf O O O Hf O O O O O O Hf O O Hf Hf Hf O O O O O Hf O O Hf Hf Hf O O Hf O O Hf O O O O Hf Hf O O Hf O Hf O Hf Hf O Hf Hf O O O O O O O Tl Dy O Dy Dy O Dy O O Dy Dy Tl", "tags": "111110100100100011010101010011010011110010011010100100100001111001011011112111211211121112121122212211112122121221111112222221212122112222122222111111111111111111", "positions_angstrom": [[6.717, 0.299, 11.642], [4.446, 4.907, 11.546], [1.497, 8.825, 11.714], [5.104, 0.369, 11.411], [6.597, 3.833, 12.799], [1.683, 9.349, 5.744], [9.207, 6.789, 9.442], [3.358, 4.165, 8.34], [4.925, 0.256, 5.502], [8.286, 7.933, 10.121], [9.61, 0.079, 5.928], [5.833, 0.377, 7.968], [4.049, 3.789, 16.603], [0.012, 7.313, 8.62], [5.95, 8.423, 5.172], [5.747, 9.278, 8.238], [7.71, 2.314, 9.802], [4.343, 3.894, 14.997], [7.364, 8.308, 6.016], [3.878, 1.374, 11.165], [2.105, 6.207, 7.587], [0.563, 3.89, 12.085], [8.967, 1.576, 5.75], [6.991, 9.206, 11.924], [4.511, 8.769, 7.293], [5.685, 8.826, 9.749], [7.072, 8.589, 7.6], [4.584, 9.181, 5.699], [6.261, 3.152, 10.2], [2.514, 0.755, 11.732], [1.116, 0.447, 8.049], [4.339, 2.622, 12.158], [8.209, 4.13, 6.44], [3.106, 8.949, 5.021], [6.078, 6.781, 11.126], [10.42, 0.478, 11.782], [8.852, 2.935, 10.703], [0.37, 1.435, 16.532], [8.014, 2.541, 6.672], [8.266, 6.064, 8.341], [6.808, 8.154, 10.71], [0.682, 6.831, 7.216], [0.907, 7.991, 6.137], [9.968, 0.332, 14.525], [4.484, 6.468, 11.101], [1.533, 2.036, 8.034], [0.806, 1.159, 14.952], [8.243, 2.182, 8.244], [1.502, 5.017, 9.886], [2.145, 10.183, 7.056], [6.48, 2.259, 6.265], [1.252, 10.366, 11.179], [10.131, 0.107, 7.486], [10.202, 5.732, 6.56], [9.864, 6.601, 15.001], [7.892, 6.78, 5.847], [8.597, 5.654, 6.791], [3.987, 2.076, 7.074], [8.492, 9.428, 5.609], [9.722, 5.918, 10.719], [0.597, 5.221, 11.204], [3.729, 6.49, 9.661], [7.415, 0.756, 10.253], [5.31, 1.259, 6.706], [0.48, 10.253, 5.05], [3.61, 1.908, 9.67], [3.064, 2.584, 8.272], [1.274, 10.366, 9.554], [3.722, 7.418, 12.171], [2.675, 5.5, 8.907], [2.16, 7.651, 12.616], [5.584, 3.696, 11.603], [0.302, 5.319, 20.294], [3.076, 4.822, 17.419], [1.985, 9.303, 22.165], [9.193, 3.061, 18.856], [5.484, 0.749, 19.771], [7.654, 2.374, 15.644], [8.984, 9.303, 22.164], [7.494, 2.944, 17.464], [2.074, 5.364, 19.206], [3.735, 8.977, 23.978], [2.34, 0.181, 18.211], [3.052, 2.467, 16.63], [0.213, 0.64, 20.146], [1.981, 1.331, 21.964], [3.446, 0.483, 16.348], [8.39, 0.664, 17.89], [6.566, 7.504, 17.27], [5.484, 4.052, 22.164], [7.219, 5.083, 20.243], [8.985, 4.055, 22.167], [2.162, 1.523, 19.758], [5.393, 8.851, 19.259], [3.734, 1.284, 23.918], [0.233, 6.536, 23.928], [3.736, 10.416, 22.447], [8.53, 7.028, 18.942], [7.235, 6.535, 23.923], [1.986, 4.055, 22.162], [1.554, 3.236, 18.974], [7.336, 0.023, 20.351], [4.104, 2.361, 19.782], [6.453, 7.132, 19.217], [0.237, 3.725, 23.977], [3.622, 10.408, 20.346], [5.484, 7.831, 23.554], [0.233, 10.418, 22.448], [1.048, 6.884, 15.778], [7.233, 3.725, 23.979], [0.377, 5.616, 17.641], [0.234, 8.979, 23.977], [8.982, 1.331, 21.967], [3.609, 4.899, 20.391], [5.325, 4.052, 19.668], [3.853, 8.985, 16.805], [2.144, 0.302, 14.867], [9.088, 5.092, 19.28], [8.849, 1.296, 19.812], [8.984, 7.831, 23.554], [8.986, 6.582, 21.97], [3.736, 6.535, 23.926], [5.484, 2.58, 23.553], [5.482, 1.33, 21.967], [0.234, 1.285, 23.92], [3.427, 8.98, 18.742], [7.232, 8.976, 23.978], [7.328, 1.146, 12.855], [5.482, 6.578, 21.97], [6.763, 2.421, 19.456], [8.984, 2.58, 23.553], [1.983, 7.832, 23.558], [2.395, 7.338, 18.956], [5.149, 0.608, 17.849], [0.235, 5.17, 22.455], [5.485, 9.302, 22.162], [3.735, 5.169, 22.452], [7.235, 1.284, 23.924], [9.536, 10.234, 16.483], [7.235, 5.167, 22.452], [1.983, 6.582, 21.973], [1.984, 2.58, 23.55], [7.236, 10.418, 22.45], [3.734, 3.726, 23.978], [1.93, 7.806, 14.194], [5.22, 5.791, 18.748], [1.679, 5.069, 15.185], [5.08, 0.504, 15.213], [5.457, 3.53, 17.446], [8.061, 9.152, 15.775], [0.044, 8.245, 19.889], [9.496, 2.22, 12.56], [8.137, 4.828, 17.396], [2.416, 4.085, 13.501], [8.573, 7.025, 16.678], [1.491, 6.18, 12.226], [6.014, 2.309, 14.295], [0.899, 2.607, 14.262], [10.497, 8.53, 16.867], [1.016, 3.593, 16.81], [6.103, 9.53, 16.66], [9.37, 8.632, 13.166]]}, "structure_after_r2SCAN": {"cell_angstrom": [10.5, 10.5, 29.0], "elements": "Si O O O O Si Si O O O Si O Si O O Si Si O Si Si O O O O O O O Si O O Si O O O O O O O Si O Si Si O O Si O Si O O O O Si O O O O Si O O O Si O O Si O O Si O O Si Si Si O O O O Hf O O Hf Hf O O O O O Hf O O O O O Hf O O O Hf O O O O O O Hf O O Hf Hf Hf O O O O O Hf O O Hf Hf Hf O O Hf O O Hf O O O O Hf Hf O O Hf O Hf O Hf Hf O Hf Hf O O O O O O O Tl Dy O Dy Dy O Dy O O Dy Dy Tl", "tags": "111110100100100011010101010011010011110010011010100100100001111001011011112111211211121112121122212211112122121221111112222221212122112222122222111111111111111111", "positions_angstrom": [[6.738, 0.283, 11.63], [4.453, 4.877, 11.501], [1.532, 8.782, 11.691], [5.131, 0.361, 11.374], [6.597, 3.839, 12.771], [1.683, 9.349, 5.744], [9.207, 6.788, 9.442], [3.358, 4.165, 8.34], [4.925, 0.256, 5.502], [8.286, 7.934, 10.114], [9.61, 0.079, 5.928], [5.833, 0.377, 7.968], [4.083, 3.78, 16.531], [0.012, 7.313, 8.62], [5.95, 8.423, 5.172], [5.747, 9.278, 8.238], [7.727, 2.292, 9.806], [4.369, 3.874, 14.924], [7.364, 8.308, 6.016], [3.895, 1.353, 11.147], [2.105, 6.207, 7.587], [0.558, 3.869, 12.056], [8.967, 1.576, 5.75], [6.985, 9.188, 11.928], [4.511, 8.769, 7.293], [5.686, 8.817, 9.746], [7.072, 8.589, 7.6], [4.584, 9.181, 5.699], [6.274, 3.117, 10.185], [2.544, 0.707, 11.706], [1.116, 0.447, 8.049], [4.351, 2.599, 12.137], [8.209, 4.13, 6.44], [3.106, 8.949, 5.021], [6.087, 6.764, 11.107], [10.439, 0.434, 11.742], [8.869, 2.91, 10.704], [0.434, 1.359, 16.452], [8.014, 2.541, 6.672], [8.266, 6.064, 8.341], [6.808, 8.146, 10.707], [0.682, 6.831, 7.216], [0.907, 7.991, 6.137], [10.018, 0.234, 14.464], [4.494, 6.444, 11.092], [1.533, 2.036, 8.034], [0.856, 1.065, 14.876], [8.243, 2.182, 8.244], [1.488, 5.003, 9.861], [2.145, 10.183, 7.056], [6.48, 2.259, 6.265], [1.278, 10.322, 11.159], [10.131, 0.107, 7.486], [10.202, 5.732, 6.56], [9.888, 6.523, 14.904], [7.892, 6.78, 5.847], [8.597, 5.654, 6.791], [3.987, 2.076, 7.074], [8.492, 9.428, 5.609], [9.719, 5.91, 10.712], [0.595, 5.204, 11.188], [3.723, 6.491, 9.662], [7.448, 0.728, 10.243], [5.31, 1.259, 6.706], [0.48, 10.253, 5.05], [3.614, 1.903, 9.661], [3.064, 2.584, 8.272], [1.296, 10.332, 9.534], [3.756, 7.388, 12.179], [2.675, 5.5, 8.907], [2.187, 7.611, 12.608], [5.591, 3.674, 11.578], [0.36, 5.347, 20.21], [3.115, 4.816, 17.341], [2.052, 9.362, 22.093], [9.261, 3.064, 18.757], [5.552, 0.766, 19.696], [7.735, 2.388, 15.578], [9.051, 9.362, 22.091], [7.539, 2.953, 17.399], [2.138, 5.364, 19.129], [3.802, 9.036, 23.906], [2.413, 0.18, 18.148], [3.09, 2.453, 16.561], [0.285, 0.639, 20.088], [2.048, 1.389, 21.891], [3.504, 0.464, 16.281], [8.47, 0.618, 17.826], [6.576, 7.481, 17.188], [5.551, 4.11, 22.092], [7.285, 5.114, 20.17], [9.052, 4.114, 22.095], [2.238, 1.524, 19.702], [5.458, 8.867, 19.168], [3.801, 1.343, 23.846], [0.3, 6.595, 23.856], [3.803, 10.475, 22.375], [8.583, 7.028, 18.829], [7.302, 6.594, 23.851], [2.053, 4.114, 22.09], [1.615, 3.225, 18.914], [7.406, 0.061, 20.284], [4.165, 2.376, 19.719], [6.504, 7.129, 19.128], [0.304, 3.784, 23.905], [3.693, 10.424, 20.276], [5.551, 7.889, 23.482], [0.3, 10.477, 22.376], [1.043, 6.777, 15.737], [7.3, 3.784, 23.907], [0.408, 5.568, 17.563], [0.301, 9.037, 23.905], [9.049, 1.39, 21.895], [3.658, 4.914, 20.321], [5.388, 4.066, 19.632], [3.928, 8.994, 16.761], [2.207, 0.228, 14.802], [9.152, 5.101, 19.194], [8.928, 1.301, 19.733], [9.051, 7.89, 23.482], [9.053, 6.641, 21.897], [3.803, 6.594, 23.854], [5.551, 2.638, 23.481], [5.549, 1.389, 21.895], [0.301, 1.344, 23.848], [3.48, 8.979, 18.687], [7.3, 9.035, 23.906], [7.347, 1.145, 12.833], [5.549, 6.637, 21.898], [6.83, 2.442, 19.378], [9.052, 2.638, 23.481], [2.05, 7.891, 23.485], [2.434, 7.341, 18.851], [5.224, 0.646, 17.775], [0.302, 5.229, 22.382], [5.552, 9.36, 22.089], [3.802, 5.227, 22.38], [7.302, 1.343, 23.852], [9.58, 10.159, 16.427], [7.302, 5.226, 22.38], [2.05, 6.641, 21.9], [2.052, 2.639, 23.477], [7.303, 10.477, 22.378], [3.801, 3.785, 23.905], [1.968, 7.742, 14.183], [5.254, 5.794, 18.702], [1.67, 4.952, 15.14], [5.136, 0.498, 15.15], [5.497, 3.534, 17.36], [8.101, 9.115, 15.694], [0.096, 8.223, 19.845], [9.537, 2.172, 12.556], [8.164, 4.827, 17.32], [2.416, 4.01, 13.455], [8.57, 6.976, 16.577], [1.515, 6.152, 12.189], [6.061, 2.32, 14.284], [0.938, 2.489, 14.139], [10.516, 8.441, 16.798], [1.044, 3.516, 16.788], [6.15, 9.524, 16.609], [9.386, 8.543, 13.141]]}, "notes_on_the_results": {"known_limit": "Where our DFT code holds a lanthanide's 4f shell in the core, it uses pslibrary's PAW files with an added f projector. That projector was set by agreement with VASP, so a repeat in VASP isn't wholly independent. "}, "run_times": ["melt and quench of 2 cells with the learned potential PET-MAD, 64 runs (162 atoms): 2,609 to 7,715 s each on 4 vCPUs (AMD EPYC, Intel Xeon).", "r²SCAN relaxation in our DFT code, 124 runs (162 atoms): 99 to 851 s each on 16 vCPUs (AMD EPYC, Intel Xeon).", "HSE06 single point in our DFT code, 4 runs (162 atoms): 441 to 795 s each on 16 vCPUs (AMD EPYC, Intel Xeon)."]}